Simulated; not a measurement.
{"formula": "Mg14ZnCrO16", "space_group": "Pmmm", "property": "electric field gradients and quadrupole couplings", "method": {"name": "r²SCAN+U (U = 1 eV on Cr)", "program": "dft", "known_error": "In our tests on 74 crystals, none a known magnet or with a U, 83 quadrupole couplings lay typically 10% from the measured ones, but small ones can be far off, and in four salts with nearly degenerate d orbitals Fe's Mössbauer splittings were mostly 1.6 to 3 times too large."}, "notes": ["The gradients are for atoms at rest. Vzz is the tensor's principal value of largest size. A coupling is the size of eQVzz/h, for the isotope's tabulated quadrupole moment Q (Stone, IAEA, INDC(NDS)-0833, 2021). A site's number counts its element's sites in the structure's order.", "The gradients are those of the magnetic state, whose order, uneven filling of the orbitals or slight distortion can give a site a gradient or an asymmetry that the structure's symmetry forbids. Where it makes a site's atoms differ, the largest is given. An NQR line leaves out the hyperfine field of that order, which would split it.", "The remaining notes are on the crystal's structure and ground state.", "In our tests on oxides, the gap in r²SCAN with a U missed measured ones by 0.5 eV on average, and was about as often too wide as too narrow.", "r²SCAN+U can choose the wrong magnetic order, or give one to a crystal that really has none.", "With a U, an order of the d orbitals can distort a crystal far more than it really does."], "caution": "Some of these results are doubtful; see the notes after them.", "structure": {"cell": {"a": 4.213, "b": 8.375, "c": 8.544}, "sites": [["Mg", "1a", 0, 0, 0], ["Mg", "1g", 0, 0.5, 0.5], ["Mg", "2o", 0.5, 0.2498, 0], ["Mg", "2p", 0.5, 0.2496, 0.5], ["Mg", "2s", 0.5, 0, 0.2499], ["Mg", "2t", 0.5, 0.5, 0.2538], ["Mg", "4u", 0, 0.2507, 0.2522], ["Zn", "1c", 0, 0, 0.5], ["Cr", "1e", 0, 0.5, 0], ["O", "1b", 0.5, 0, 0], ["O", "1d", 0.5, 0, 0.5], ["O", "1f", 0.5, 0.5, 0], ["O", "1h", 0.5, 0.5, 0.5], ["O", "2m", 0, 0.2517, 0], ["O", "2n", 0, 0.249, 0.5], ["O", "2q", 0, 0, 0.2444], ["O", "2r", 0, 0.5, 0.2642], ["O", "4v", 0.5, 0.2498, 0.2497]], "relaxed_in": "r²SCAN+U (U = 1 eV on Cr)", "starting_structure": "a calculated one from the Materials Project"}, "values": {"sites": {"Mg1": {"Vzz_1e21_V_per_m2": 0.4, "asymmetry": 0.62, "isotope": "25Mg", "quadrupole_coupling_size_MHz": 1.9, "highest_NQR_line_MHz": 0.537}, "Mg2": {"Vzz_1e21_V_per_m2": -1.43, "asymmetry": 0.22, "isotope": "25Mg", "quadrupole_coupling_size_MHz": 6.9, "highest_NQR_line_MHz": 2.05}, "Mg3": {"Vzz_1e21_V_per_m2": -0.3, "asymmetry": 0.87, "isotope": "25Mg", "quadrupole_coupling_size_MHz": 1.46, "highest_NQR_line_MHz": 0.393}, "Mg4": {"Vzz_1e21_V_per_m2": 0.44, "asymmetry": 0.65, "isotope": "25Mg", "quadrupole_coupling_size_MHz": 2.12, "highest_NQR_line_MHz": 0.594}, "Mg5": {"Vzz_1e21_V_per_m2": 0.48, "asymmetry": 0.66, "isotope": "25Mg", "quadrupole_coupling_size_MHz": 2.32, "highest_NQR_line_MHz": 0.649}, "Mg6": {"Vzz_1e21_V_per_m2": 0.45, "asymmetry": 0.24, "isotope": "25Mg", "quadrupole_coupling_size_MHz": 2.18, "highest_NQR_line_MHz": 0.646}, "Mg7": {"Vzz_1e21_V_per_m2": 0.53, "asymmetry": 0.55, "isotope": "25Mg", "quadrupole_coupling_size_MHz": 2.55, "highest_NQR_line_MHz": 0.726}, "Zn": {"Vzz_1e21_V_per_m2": 2.66, "asymmetry": 0.74, "Vzz_axis": "along c (towards a neighbouring O)", "isotope": "67Zn", "quadrupole_coupling_size_MHz": 7.86, "highest_NQR_line_MHz": 2.17}, "Cr": {"Vzz_1e21_V_per_m2": -8.35, "asymmetry": 0.95, "isotope": "53Cr", "quadrupole_coupling_size_MHz": 30.3, "highest_NQR_line_MHz": 17.3}, "O1": {"Vzz_1e21_V_per_m2": 0.07, "asymmetry": 0.4, "isotope": "17O", "quadrupole_coupling_size_MHz": 0.044, "highest_NQR_line_MHz": 0.013}, "O2": {"Vzz_1e21_V_per_m2": 3.58, "asymmetry": 0.18, "isotope": "17O", "quadrupole_coupling_size_MHz": 2.21, "highest_NQR_line_MHz": 0.66}, "O3": {"Vzz_1e21_V_per_m2": 2.74, "asymmetry": 0.23, "isotope": "17O", "quadrupole_coupling_size_MHz": 1.7, "highest_NQR_line_MHz": 0.504}, "O4": {"Vzz_1e21_V_per_m2": 0.61, "asymmetry": 0.73, "isotope": "17O", "quadrupole_coupling_size_MHz": 0.376, "highest_NQR_line_MHz": 0.104}, "O5": {"Vzz_1e21_V_per_m2": 1.7, "asymmetry": 0.16, "isotope": "17O", "quadrupole_coupling_size_MHz": 1.06, "highest_NQR_line_MHz": 0.315}, "O6": {"Vzz_1e21_V_per_m2": 1.72, "asymmetry": 0.06, "isotope": "17O", "quadrupole_coupling_size_MHz": 1.07, "highest_NQR_line_MHz": 0.32}, "O7": {"Vzz_1e21_V_per_m2": 1.57, "asymmetry": 0.01, "isotope": "17O", "quadrupole_coupling_size_MHz": 0.975, "highest_NQR_line_MHz": 0.292}, "O8": {"Vzz_1e21_V_per_m2": -0.31, "asymmetry": 0.15, "isotope": "17O", "quadrupole_coupling_size_MHz": 0.192, "highest_NQR_line_MHz": 0.057}, "O9": {"Vzz_1e21_V_per_m2": 0.32, "asymmetry": 0.58, "isotope": "17O", "quadrupole_coupling_size_MHz": 0.199, "highest_NQR_line_MHz": 0.056}}}, "ground_state": {"method": "r²SCAN+U", "program": "dft", "energy_above_hull_meV_per_atom": 54, "magnetic_order": "ferromagnetic", "kind_of_order_is_decided_in_this_method": false}, "notes_on_the_results": {"notes": ["Where the asymmetry is near 1, Vzz's sign and axis say little.", "The remaining notes are on the crystal's structure and ground state.", "The crystal's relaxation began in space group P4/mmm with 32 atoms in the primitive cell, and didn't keep that symmetry.", "The magnetic order is undecided, since the lowest states are too close to rank with confidence.", "The electrons with a U may settle in several states, and this is the lowest that a search found in this cell."]}, "run_times": {"this_property": ["r²SCAN+U single point with electric field gradients (32 atoms, 144 k-points, spin-polarised): 51 s on 16 vCPUs (Intel Xeon)."]}}